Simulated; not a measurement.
{"defect": "a dangling bond on Si, backed by three Si", "passivant": "H", "place": "0.8 Å into the Si₀.₇₅Ge₀.₂₅ from interface 2, strained Si₀.₇₅Ge₀.₂₅(001) under SiO₂", "stack": "SiO₂ on strained Si₀.₇₅Ge₀.₂₅(001)", "series": ["one dangling bond's passivants (at H110, a dangling bond on Si, backed by three Si) in a stack of SiO₂ on strained Si₀.₇₅Ge₀.₂₅(001), by the passivant", "H on the dangling bonds in a stack of SiO₂ on strained Si₀.₇₅Ge₀.₂₅(001)", "H, at the dangling bond that H110 leaves in a stack of SiO₂ on Si(001) (model 3), and in stacks of the same bonding, by the channel's share of Ge"], "model": "The clean cell has 208 atoms and is 10.9 × 10.9 Å in the plane. It repeats 18 Å of Si₀.₇₅Ge₀.₂₅ and 12 Å of amorphous SiO₂, with no vacuum. In the plane the Si₀.₇₅Ge₀.₂₅ has r²SCAN's lattice constant of Si (a = 5.444 Å). The alloy is ordered, but its atoms that bond to the film's anions are all Si, and so are those that bear H. Its band edges are those of a 16-atom cell of another order, which in r²SCAN lay within 0.06 eV (about 10% of the gap) of the mean of six random 64-atom ones. The film is one small, fully bonded network of about 2.2 g/cm³, which stands in for the glass. The channel's atoms with one, two and three bonds to O number 2, 5 and 2 at interface 1, and 2, 5 and 0 at interface 2. The cell has the bonds of a model of SiO₂ on Si(001). That is one of 48 networks that were annealed by switching bonds under a model of springs, with six H atoms on chosen sorts of site. The learned potential PET-MAD relaxed the lowest, and r²SCAN chose among eight for a low energy, a clean gap, a small field in the channel and a usual density. The cell was aged until 47 anneals and pushes with PET-MAD proposed nothing that r²SCAN put 0.01 eV lower. r²SCAN then relaxed its atoms and its period. A real interface has many local structures, and this is only one. The disorder of so small a cell leaves a built-in field of about 0.5 V/nm in the film, in HSE06, which shifts its levels with depth. The alloy's order has two planes of pure Si and two of half Ge in turn, which a trend with depth will follow. The three planes beside interface 2 have no Ge.", "method": "Plane-wave PAW DFT in our DFT code, with waves that fade out about a cutoff of 510 eV and end at 561, the one k-point (¼, ¼, ¼) and 0.01 eV of Gaussian smearing. The meta-GGA r²SCAN and the screened hybrid HSE06 each relaxed all the atoms, at a fixed lattice. The learned potential PET-MAD, which knows no charge, relaxed 12 starts of the bare defect and 13 with the passivant, and proposed their forms. Rough neutral single points, and then the relaxed states' orbitals, suggested which charges could be stable with the Fermi level between about -1.6 and 2.5 eV on HSE06's scale below. No charge past ±4 was tried, nor past ±2 in a cell that differs from the clean one only by an O atom or an added H. r²SCAN relaxed the likeliest forms, and any that were built by rule, with the charge +1, 0 or −1 when bare and 0 with the passivant. In each charge that the passivated one held, it also relaxed any new form among the lowest two that another learned potential found from those forms and 32 or more distortions. HSE06 relaxed the lowest of them, and further starts. Each charge's lowest state was then solved again with a free spin and a search for lower electronic states. A charge counts only if it stays at the defect, and its periodic images are removed by this study's own solution of Komsa and Pasquarello's model for layered dielectrics. The single points are only of the charges that HSE06 holds. So small a cell can't show a shallow level. A layer's band edges are calculated apart, in the same functional on a k-mesh, and lined up by the potential at its inner atoms. They are the bulk material's, and lack a thin layer's confinement, though a monolayer's are those of the lone sheet. A crystal's have r²SCAN's shift from spin–orbit coupling, which nothing else has, and a glass's lie in the tails of its bands. No energy has vibrations or temperature.", "known_errors": "Against 10 measured activation energies of H₂'s reaction with dangling bonds and of the H's loss, with zero-point terms, HSE06 was 0.35 eV off on average (16% of their size). That missed our marks, but beat predicting no change between like cases. The others' mean misses were: HISS 0.36 eV (17%), r²SCAN 0.39 eV (18%). At the Si and Ge of a channel, its barriers counted from H₂ in the gas were on average 0.33 eV too low (21%), and its energies to free an H atom 0.48 eV too high (18%). Some of the measured barriers count from H₂ dissolved in the oxide, which could move that first error by 0.1 eV (6%) either way. Those are all in Si, SiGe, SiC or SiO₂, and no other material's, passivant's or step's energy was checked. r²SCAN's anharmonic X–H stretches were on average 2.6% from 12 measured ones, some of them on free surfaces. That failed our check, as it did no better between like cases than predicting no change. Against 10 measured levels of dangling bonds at Si and SiC under SiO₂, HSE06 was 0.58 eV off on average (28% of the gap). That failed our check, as it did no better between like cases than predicting no change. On Si its +1/0 levels were on average 0.31 eV too low (28%), and its 0/−1 levels 0.13 eV too high (12%). On SiC those of a C adatom over a second-layer C, which may not be the measured centre, were 2.01 eV too high (62%). Against 46 measured levels of main-group defects in bulk crystals, placed in the middle of such stacks' channels, HSE06 gave a value for 43, and was 0.13 eV off on average (7% of the gap). That missed our marks, but beat predicting no change between like cases. Against 24 measured levels of transition metals placed likewise, HSE06 was 0.18 eV off on average (13% of the gap). That passed our check. Against 9 measured levels in insulators, which are less surely assigned, HSE06 gave a value for 7, and was 0.54 eV off on average (8% of the insulator's calculated gap), mostly too low. That missed our marks, but beat predicting no change between like cases. Against 36 measured valence offsets at insulators, HSE06 was 0.73 eV off on average (36% of their size), mostly too low. That missed our marks, but beat predicting no change between like cases. HSE06's isotropic hyperfine couplings were a median of 22% from 9 measured ones. That missed our marks, but beat predicting no change between like cases. A 4×4 k-mesh moved r²SCAN's formation energies of seven defects by up to 0.03 eV (about 1%) in a stack on Si that is 12 Å wide, and a Si vacancy's by 0.18 eV (about 5%) in one of 11 Å. The search for forms had one round unless the method says two, and it can miss a lower one, above all in a glass. After one round, a harder search put some charge over 0.1 eV lower in r²SCAN in 18 of 70 random defects, by 0.55 eV on average (19% of those formation energies) and up to 1.3. After two, a third round did so in 8 of 50 others, by 0.47 eV on average (23% of those formation energies) and up to 1.0. A state with fewer than two unpaired electrons had our DFT code's light search for lower electronic states, and its standard one lowered none of 180 such states. In 139 defects, VASP's r²SCAN levels on the same structures differed by 0.02 eV on average (0.8% of the first layer's HSE06 gap). In 73 cases drawn at random, a wider search from another seed found a passivated form over 0.1 eV lower in r²SCAN for 21, by up to 3.44 eV (74% of its binding energy). In 69 cases, VASP's r²SCAN binding energy on the same structures differed by 0.03 eV on average (0.5%).", "notes": ["The passivated site is the clean stack's own, which was built round this H.", "In each charge the search preferred forms in which the passivant stays as a cap on that atom. One with other bonds can be lower.", "The lone interstitial: In HSE06's charge +1 it brings the new bonds Si55–H209 and Ge61–H209. In HSE06's charge −1 it brings the new bond Si64–H209.", "Bare: At a level outside the gap of Si₀.₇₅Ge₀.₂₅, one of the two charges would in time give its carrier to those bands. It stays at the defect here, since this thin cell's gap is wider or its own atoms hold it.", "With the passivant: No other charge was run, as no form had an orbital at the defect that could take one in that range. This cell can't show a shallow level."], "conventions": "Edges, levels and orbitals count from each functional's own valence edge of Si₀.₇₅Ge₀.₂₅, where that layer comes nearest to the bare defect, though a lone interstitial inside that layer counts from the edge at its own place. A built-in field makes that edge vary with depth, which moves any energy that changes the charge. A binding energy is what it takes to remove the passivant, and a reaction energy is negative where passivation gives energy off. An energy at an edge or at mid-gap has the Fermi level there in Si₀.₇₅Ge₀.₂₅, and each defect in its lowest held charge. Atoms keep their numbers in the clean stack, added ones follow those, and z runs across the layers. Each near atom is at its periodic image nearest the defect, so a bond may cross the cell's edge. An IAO charge is an atom's charge in our DFT code's intrinsic atomic orbitals.", "band_edges_eV": {"HSE06": {"Si₀.₇₅Ge₀.₂₅": {"valence": 0.0, "conduction": 0.91}, "amorphous SiO₂": {"valence": -4.39, "conduction": 3.08}}, "HISS": {"Si₀.₇₅Ge₀.₂₅": {"valence": 0.0, "conduction": 1.17}, "amorphous SiO₂": {"valence": -4.91, "conduction": 3.64}}, "TASK": {"Si₀.₇₅Ge₀.₂₅": {"valence": 0.0, "conduction": 0.84}, "amorphous SiO₂": {"valence": -4.13, "conduction": 4.37}}, "r²SCAN": {"Si₀.₇₅Ge₀.₂₅": {"valence": 0.0, "conduction": 0.57}, "amorphous SiO₂": {"valence": -3.77, "conduction": 2.59}}, "G₀W₀ from HSE06, in the bulk crystal, on HSE06's scale, with no like correction to the defect's levels": {"known_error": "G₀W₀'s edges aren't shown to be better than the hybrids'. It has no vertex terms or vibrations, its gap of Si is 1.41 eV, or 26% over the 1.12 measured at room temperature, and a start from r²SCAN made seven crystals' gaps 6 to 15% narrower.", "Si₀.₇₅Ge₀.₂₅": {"valence": -0.55, "conduction": 0.63}}}, "binding_energy_eV": {"against a free H atom": {"with both in charge 0": {"HSE06": 3.36, "HISS": 3.43, "r²SCAN": 3.38}, "at the valence edge": {"HSE06": 3.36, "HISS": 3.43, "r²SCAN": 3.38}, "at mid-gap": {"HSE06": 3.36, "HISS": 3.43, "r²SCAN": 3.38}, "at the conduction edge": {"HSE06": 3.12, "HISS": 3.25, "r²SCAN": 3.25}}, "against interstitial H, as found at one place 8.3 Å into the Si₀.₇₅Ge₀.₂₅": {"at the valence edge, where HSE06 gives that the charge +1": {"HSE06": 2.2, "r²SCAN": 2.33}, "at mid-gap, where HSE06 gives that the charge −1": {"HSE06": 2.65, "r²SCAN": 2.54}, "at the conduction edge, where HSE06 gives that the charge −1": {"HSE06": 1.96, "r²SCAN": 2.12}}}, "reaction_energy_at_mid-gap_eV": {"exchanging atoms with H₂ molecules": {"HSE06": -1.09, "HISS": -1.16, "r²SCAN": -1.04}}, "effect on the gap of Si₀.₇₅Ge₀.₂₅": {"bare, it has a deep level in the gap; with the passivant, it is neutral across the gap": ["HSE06", "HISS", "r²SCAN"]}, "lowest_held_charges_as_the_Fermi_level_rises_through_that_gap": {"bare": {"HSE06": ["0", "−1"], "HISS": ["0", "−1"], "TASK": ["0", "−1"], "r²SCAN": ["0", "−1"]}, "passivated": {"HSE06": ["0"], "HISS": ["0"], "r²SCAN": ["0"]}}, "charge_transition_levels_eV": {"bare": {"+1/0": {"HSE06": -0.31, "HISS": -0.24, "TASK": -0.58}, "0/−1": {"HSE06": 0.68, "HISS": 1.0, "TASK": 0.53, "r²SCAN": 0.44}}, "passivated": "No deep level was found."}, "agreement_of_the_functionals": {"spread_of_the_binding_energy_at_mid-gap": "0.07 eV, or 2% of HSE06's binding energy", "all_give_the_reaction_with_the_elements_one_sign": true, "all_give_one_effect_on_the_gap": true}, "bare_at_mid-gap_in_HSE06": [{"charge": "0", "net_spin_moment_mu_B": 1, "atoms": [{"atom": "Si7", "bonds_angstrom": {"Si15": 2.346, "Si16": 2.351, "Si8": 2.411}, "bond_angles_degrees": [109.3, 109.7, 110.1], "iao_charge": -0.02, "iao_charge_in_the_clean_stack": 0.1}], "largest_move_of_a_host_atom_angstrom": {"within 5 Å": 0.09, "beyond": 0.06}, "hirshfeld_spins": {"Si7": 0.56}, "hyperfine_couplings_MHz": [{"atom": "Si7", "isotope": "Si-29", "isotropic": -278.1, "principal_values": [-415.8, -210.5, -208.0]}, {"atom": "Si23", "isotope": "Si-29", "isotropic": -43.3, "principal_values": [-47.4, -42.2, -40.4]}, {"atom": "Si24", "isotope": "Si-29", "isotropic": -38.6, "principal_values": [-42.5, -37.6, -35.8]}, {"atom": "Si8", "isotope": "Si-29", "isotropic": -15.1, "principal_values": [-25.7, -10.8, -8.6]}], "localised_orbitals": [{"eV": -0.5, "spin": "up", "filling": 1.0, "share_on_the_near_atoms": 0.47, "largest_shares": {"Si7": 0.24}}, {"eV": 0.91, "spin": "down", "filling": 0.0, "share_on_the_near_atoms": 0.67, "largest_shares": {"Si7": 0.34, "Si8": 0.06}}], "included_correction_for_periodic_images_eV": 0.0}], "passivated_in_HSE06": [{"charge": "0", "net_spin_moment_mu_B": 0, "atoms": [{"atom": "Si7", "bonds_angstrom": {"H110": 1.48, "Si15": 2.361, "Si16": 2.373, "Si8": 2.418}, "bond_angles_degrees": [103.8, 108.0, 108.1, 108.1, 112.8, 115.6], "iao_charge": 0.1, "iao_charge_in_the_clean_stack": 0.1}, {"atom": "H110", "bonds_angstrom": {"Si7": 1.48}, "iao_charge": -0.07, "iao_charge_in_the_clean_stack": -0.07}], "distances_across_the_defect_angstrom": {"Si7–H110": 1.48}, "largest_move_of_a_host_atom_angstrom": {"within 5 Å": 0.0, "beyond": 0.0}, "included_correction_for_periodic_images_eV": 0.0, "near_atoms_angstrom": {"Si7": [0.14, 0.12, 0.72], "H110": [-0.14, -0.12, -0.72], "Si8": [1.83, 1.85, 0.69], "Si15": [-1.74, 0.94, 1.89], "Si16": [1.0, -1.74, 1.92], "O175": [-2.09, -2.06, -0.37], "O186": [-0.26, -2.06, -2.26], "O185": [2.06, 2.32, -0.88], "Si128": [-1.84, -1.98, -1.98], "O167": [-2.47, -0.6, -2.54], "O146": [2.32, -1.4, -2.37], "O170": [-0.95, 2.76, -2.65], "Si116": [1.11, -2.23, -3.09], "O161": [-2.75, 2.77, -0.75], "Si23": [-0.47, 2.29, 3.35], "Si24": [2.38, -0.45, 3.32], "Si11": [3.66, 0.94, 1.91], "Si14": [0.97, 3.59, 2.04], "O159": [0.09, 0.94, -4.42]}}], "hydrogen's_vibrations_in_r²SCAN": {"charge": "0", "stretches_with_only_that_bond's_atoms_moving_per_cm": [{"bond": "Si7–H110", "length_angstrom": 1.481, "with_H": {"harmonic": 2235, "anharmonic_fundamental": 2171}, "with_D": {"harmonic": 1608, "anharmonic_fundamental": 1575}}], "harmonic_modes_of_its_H_with_all_other_atoms_held_per_cm": [569, 660, 2201], "their_zero_point_energy_eV": {"H": 0.213, "D": 0.15}}, "run_times": ["r²SCAN relaxation in our DFT code, 34 runs (207 to 209 atoms): 37 to 507 s each on 16 vCPUs (AMD EPYC, AMD EPYC 9755, AMD EPYC 9R45, Intel Xeon, Intel Xeon 6975P-C, Intel Xeon Platinum 8488C).", "search of the defect's forms with the learned potential PET-MAD, 4 runs (207 to 209 atoms): 106 to 236 s each on 16 vCPUs (AMD EPYC, Intel Xeon).", "r²SCAN single point with a search for lower states in our DFT code, 9 runs (207 to 209 atoms): 78 to 239 s each on 16 vCPUs (AMD EPYC, AMD EPYC 9R45, Intel Xeon 6975P-C).", "r²SCAN rough single points on the proposed forms in our DFT code, 8 runs (207 to 209 atoms): 39 to 177 s each on 16 vCPUs (AMD EPYC, AMD EPYC 9755, Intel Xeon, Intel Xeon 6975P-C).", "HSE06 relaxation in our DFT code, 10 runs (207 to 209 atoms): 174 to 1,357 s each on 16 vCPUs (AMD EPYC, AMD EPYC 9755, AMD EPYC 9R45, Intel Xeon, Intel Xeon 6975P-C).", "HSE06 single point with a search for lower states in our DFT code, 2 runs (208 atoms): 30 to 34 s each on one H100.", "HSE06 relaxation in our DFT code (207 atoms): 17 s on one H200.", "HSE06 single point with a search for lower states in our DFT code, 3 runs (207 atoms): 27 to 39 s each on one H200.", "HISS single point with a search for lower states in our DFT code, 4 runs (207 to 208 atoms): 49 to 67 s each on one H200.", "TASK single point with a search for lower states in our DFT code, 4 runs (207 to 208 atoms): 84 to 272 s each on 16 vCPUs (AMD EPYC).", "r²SCAN relaxation in our DFT code, 2 runs (208 atoms): 9 to 12 s each on one H100.", "relaxations with a learned potential, and not DFT, 7 runs (208 to 209 atoms): 2 to 8 s each on one shared H100.", "r²SCAN single point with a search for lower states in our DFT code (208 atoms): 11 s on one H100.", "HSE06 relaxation in our DFT code (208 atoms): 13 s on one H100.", "HISS single point with a search for lower states in our DFT code (208 atoms): 44 s on one H100.", "r²SCAN displacements of hydrogen in our DFT code (208 atoms): 466 s on 16 vCPUs (AMD EPYC 9755).", "HSE06 single point with a search for lower states in our DFT code, 3 runs (209 atoms): 539 to 1,024 s each on 32 vCPUs (AMD EPYC 9755, Intel Xeon)."]}